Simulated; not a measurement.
{"formula": "Ba3Sn2As4", "space_group": "P2_1/c", "property": "Bader charges", "method": {"name": "r²SCAN+rVV10, with Bader's analysis of the density", "program": "our DFT code", "known_error": "In our tests on over 100 crystals, our DFT code's and VASP's mean charges of an element differed by 0.01 e in the median, and by about 0.3 e at most, in perchlorates, where our DFT code's match a calculation with all the electrons."}, "notes": ["Sites are numbered by element in the order of the structure's list, and are given only where an element's atoms differ by 0.05 e or more.", "A Bader charge is not an oxidation state: in a salt it's usually smaller, and in an alloy it also counts how the atoms share the space.", "Our own script averages the atoms' charges, and gives any maximum of the density on a bond between two like atoms of a non-metal or metalloid to those atoms.", "The values leave out spin–orbit coupling."], "caution": "The crystal's structure or ground state is in some doubt; see the notes after the results.", "structure": {"cell": {"a": 8.075, "b": 19.899, "c": 7.948, "beta": 112.35}, "sites": [["Ba", "4e", 0.2116, 0.1827, 0.0083], ["Ba", "4e", 0.2588, 0.0646, 0.5122], ["Ba", "4e", 0.2623, 0.5604, 0.5068], ["Sn", "4e", 0.2097, 0.6231, 0.0239], ["Sn", "4e", 0.3154, 0.7416, 0.8996], ["As", "4e", 0.0004, 0.5539, 0.7496], ["As", "4e", 0.0357, 0.6827, 0.2153], ["As", "4e", 0.4881, 0.1999, 0.7852], ["As", "4e", 0.4978, 0.5645, 0.246]], "relaxed_in": "r²SCAN+rVV10", "starting_structure": "a measured one from the Crystallography Open Database"}, "values": {"mean_charges_e": {"Ba": 1.36, "Sn": 0.53, "As": -1.28}, "charges_of_unlike_sites_e": {"As1": -1.4, "As2": -1.17, "As3": -1.14, "As4": -1.4}, "mean_basin_volumes_Å3": {"Ba": 29.2, "Sn": 26.0, "As": 38.9}}, "ground_state": {"method": "r²SCAN+rVV10", "program": "our DFT code", "energy_above_hull_meV_per_atom": 0, "magnetic_order": "none"}, "notes_on_the_results": {"notes": ["The remaining notes are on the crystal's structure and ground state.", "Learned potentials relaxed some other structures of this formula and put them higher, and DFT didn't calculate them, so one may still be lower.", "At its size, the gap in r²SCAN+rVV10 is typically 20 to 40% too narrow, by our tests, and can be under half the real one."]}, "run_times": {"this_property": ["Our DFT code, r²SCAN+rVV10 single point with Bader charges (36 atoms, 48 k-points): 77 s on 16 vCPUs (AMD EPYC)."]}}